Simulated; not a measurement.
{"formula": "PrSn3", "space_group": "Pm-3m", "property": "optical response and colour of a metal", "method": {"name": "r²SCAN", "program": "our DFT code", "known_error": "In our tests on 21 metals, its reflectance near 633 nm missed the measured one by 4 percentage points in the median, but by 19 to 28 in copper, TiN and AuAl₂, and in an earlier test by 38 in VN."}, "notes": ["The spectrum is that of independent particles, without local fields or spin–orbit coupling. The free electrons' damping isn't calculated, but taken as 0.1 eV. The transitions between bands are smeared by 0.1 eV, and their lifetimes, which would smooth peaks and dips, are left out.", "A reflectance is a flat surface's at normal incidence, and the colour is that of its mirror reflection in daylight. They and ε are means over polarisations. The film is free-standing and has that mean ε, and the sunlight is AM1.5G. The sphere is far smaller than the wavelength, and a value for a range is a mean over photon energy.", "The 4f electrons of Pr are held in the core, so every transition from or to them is missing.", "The lowest plasmon is taken as the first energy at which ε₁ rises through zero with an ε₂ under 2, or under 5 if that zero is sharp. The strongest peak of energy loss can lie far higher. Over 8 eV ε₁ often grazes zero, so the plasmon can be many eV wide, and another zero could have counted. Its energy hasn't been tested against measurement.", "The remaining notes are on the crystal's structure and ground state.", "Pr is calculated as trivalent, with its 4f electrons held in the core, so their moment and levels are left out. Its PAW file is pslibrary's, regenerated with an added f projector that was set by agreement with VASP.", "r²SCAN puts grey tin, the reference for Sn, about 0.1 eV per atom too far below white tin, the metal (against the real difference in Mehl et al., arXiv:2010.07168). So a metal's formation energy can be about 0.1 eV too high for each Sn atom, as our fit to measured intermetallics also finds, with a wide scatter. That changes its energy above the hull only where elemental Sn is a competing phase.", "The ground state's values with spin–orbit coupling are our DFT code's without it, plus the changes that VASP finds in r²SCAN, since our DFT code can't add it with our PAW files that hold 4f electrons in the core."], "values": {"unscreened_plasma_energy_of_free_electrons_eV": 7.3, "lowest_plasmon_eV": 13.68, "interband_onset_eV": null, "reflectance_percent": {"450 nm": 69, "550 nm": 71, "633 nm": 74, "650 nm": 75}, "permittivity_at_633_nm": {"ε1": -19, "ε2": 23}, "interband_ε2": {"0.5 eV": 90, "0.75 eV": 38, "1 eV": 39, "1.25 eV": 42, "1.5 eV": 35, "2 eV": 21, "3 eV": 13, "5 eV": 6.3}, "plasmonic_quality_−ε1/ε2_at_633_nm": 0.85, "colour_CIELAB": {"L*": 88, "a*": 1, "b*": 2, "C*": 2}, "sunlight_absorbed_by_an_opaque_piece_percent": 24, "daylight_through_a_10_nm_film_percent": 17, "absorption_of_a_small_sphere_in_water_um2_per_um3": {"400 to 700 nm": 11, "700 to 1350 nm": 2.8}, "mean_interband_ε2_from_800_to_2500_nm": 44}, "structure": {"cell": {"a": 4.78}, "sites": [["Pr", "1a", 0, 0, 0], ["Sn", "3c", 0, 0.5, 0.5]], "relaxed_in": "r²SCAN", "starting_structure": "a measured one from the Crystallography Open Database"}, "ground_state": {"method": "r²SCAN", "program": "our DFT code", "energy_above_hull_meV_per_atom": 42, "magnetic_order_without_4f_moments": "none"}, "notes_on_the_results": {"notes": ["With the transitions between bands, the lowest plasmon lies at 13.68 eV, where the mean ε₁ rises through zero and ε₂, with the free electrons' part, is 0.18.", "Up to 8 eV, the mean ε₂ of the transitions between bands has a local peak of 46 at 1.2 eV. It is already over 1 at 0.3 eV, the lowest energy that is looked at, so no onset is given. A clear window, in which it stays under 1 just above the plasmon, is looked for only where the plasmon lies under 5 eV.", "The absorption of a small sphere of it in water has no strong, clear peak between 0.5 and 5 eV, but rises to 80 μm² per μm³ by 5 eV. The sphere's plasmon needs ε₁ near −3.5 and a small ε₂."]}, "run_times": {"this_property": ["Our DFT code, r²SCAN single point with independent-particle optics (4 atoms, 9×9×9 k-mesh, 36 empty bands): 1.9 min on 4 vCPUs (AMD EPYC)."]}}